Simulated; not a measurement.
{"formula": "Fe2Ga", "space_group": "Pnma", "property": "plasma frequency and Fermi velocity", "method": {"name": "r²SCAN", "program": "The DFT code and BoltzTraP2 26.3.1", "known_error": "In our tests on 28 metals, its plasma frequencies missed the measured ones by 13% in the median and were mostly too high, most of all in the magnets Fe and FeSn, at 1.7 and 2.6 times the measured."}, "notes": ["BoltzTraP2 interpolated the bands from 1558 irreducible k-points. The sums over the Fermi surface are at 300 K, without spin–orbit coupling. The plasma frequency is Drude's, unscreened. All electrons are taken to have one mean free path λ, which isn't calculated. Correlations that make electrons heavier are left out.", "These are the figures of the magnetic order that is given, and can change much with that order.", "The remaining notes are on the crystal's structure and ground state.", "r²SCAN puts the magnetic metals Cr, Fe and Co too low in energy beside many of their compounds, so one that has been made can seem unstable, most of all where that element is among its competing phases.", "r²SCAN can give a metal moments that are too large, or that the real one lacks, and can choose the wrong order."], "structure": {"cell": {"a": 5.209, "b": 3.724, "c": 7.692}, "sites": [["Fe", "4c", 0.0981, 0.25, 0.2525], ["Fe", "4c", 0.142, 0.25, 0.9147], ["Ga", "4c", 0.1534, 0.25, 0.5884]], "relaxed_in": "r²SCAN", "starting_structure": "a calculated one from the Alexandria database"}, "values": {"plasma_frequency_eV": 4.89, "rms_fermi_velocity_1e5_m_per_s": 5.28, "resistivity_times_mean_free_path_1e-16_ohm_m2": 13.3, "lowest_plasma_frequency_eV": 4.71, "highest_plasma_frequency_eV": 5.06, "resistivity_times_mean_free_path_along_best_axis_1e-16_ohm_m2": 10.9, "resistivity_times_mean_free_path_along_worst_axis_1e-16_ohm_m2": 15.3, "spin_polarisation_of_current_percent": 75}, "ground_state": {"method": "r²SCAN", "program": "dft", "energy_above_hull_meV_per_atom": 26, "magnetic_order": "ferromagnetic"}, "notes_on_the_results": {"notes": ["The plasma frequency is 5.06 eV along c, 4.91 along b and 4.71 along a, with a root mean square of 4.89.", "The resistivity times λ is 10.9 × 10⁻¹⁶ Ω m² along b, 14.5 along c and 15.3 along a, with a harmonic mean of 13.3.", "The mean plasma frequency is 4.58 eV for the majority spin and 1.72 eV for the minority spin, which add in squares. In these sums the two spins have 0.17 and 0.24 states per eV and atom, with root-mean-square velocities of 7.60 and 2.44 × 10⁵ m/s. With one relaxation time, the current's spin polarisation is 75%, in favour of the majority spin."]}, "run_times": {"this_property": ["r²SCAN single point with band energies, 11 runs (12 atoms, 600 k-points, spin-polarised): from 25 s (bands at 99 k-points) to 43 s (bands at 389 k-points) on 16 vCPUs (AMD EPYC), summing to 6.4 min.", "BoltzTraP2, band interpolation and Boltzmann transport, 4 runs (12 atoms): from 21 s (14 bands, 230 irreducible k-points) to 35 s (16 bands, 595 irreducible k-points) on 4 vCPUs (Intel Xeon), summing to 1.9 min.", "Together these used 1.8 vCPU-hours."]}}